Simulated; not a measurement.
{"formula": "ZrS", "space_group": "P-6m2", "property": "orbital make-up of the electronic states", "method": {"name": "r²SCAN, with Löwdin's projections of the states", "program": "our DFT code", "known_error": "In our tests on 61 crystals, our DFT code and VASP agreed within 0.05 eV on a centre and 1 point on a share nine times in ten, but another choice of orbitals often changes a share by 10 to 60% of itself, and typically moves a centre by 0.1 eV, or by 0.3 for an early metal's d and 0.7 for a metal's p."}, "notes": ["Our DFT code projects the states on free atoms' orbitals, made orthogonal by Löwdin's method, and our own script averages over energy, so counts and shares are approximate.", "A shell's centre is the mean energy of the middle 80% of its filled states, over all its element's atoms, and its marks are the means around their 10% and 90% points. Its count includes its share of the bonds, so a formally empty shell has one too.", "Energies are from the Fermi level, and states are counted down to −17 eV. A shell may have gaps between its marks, so its centre is a mean and needn't be a level. Weight in a distant band can pull a mark far out, and the centre too.", "Densities of states are of both spins, and are converged to about 5%, except beside narrow peaks and in dips. Those at the Fermi level are averaged over about 0.1 eV, so beside a steep edge they take in its tail.", "The rest of the states lies in shells that aren't named, such as most elements' outer s, or in no orbital, as between the atoms. Most metals' empty p shells aren't projected on, so their neighbours' counts and shares take in part of that weight."], "structure": {"cell": {"a": 3.455, "c": 3.462}, "sites": [["Zr", "1a", 0, 0, 0], ["S", "1d", "1/3", "2/3", 0.5]], "relaxed_in": "r²SCAN", "starting_structure": "a calculated one from the Alexandria database"}, "values": {"filled_shells": {"Zr 4d": {"electrons_per_atom": 3.1, "centre_eV": -3.15, "lower_mark_eV": null, "upper_mark_eV": -0.6}, "S 3p": {"electrons_per_atom": 4.5, "centre_eV": -5.42, "lower_mark_eV": -6.9, "upper_mark_eV": -4.1}}, "states_at_the_fermi_level_per_eV_per_atom": 0.071, "mean_states_per_eV_per_atom_in_ranges_from_the_fermi_level": {"−1.5 to 0 eV": 0.54, "−0.3 to 0 eV": 0.089, "0 to 0.3 eV": 0.084, "0 to 1.5 eV": 0.43}, "shares_at_the_fermi_level_percent": {"Zr 4d": 94, "S 3p": 2, "the rest": 4}, "states_at_the_fermi_level_per_eV_per_atom_of_its_element": {"Zr 4d": 0.13, "S 3p": 0.002}}, "ground_state": {"method": "r²SCAN", "program": "our DFT code", "energy_above_hull_meV_per_atom": 0, "magnetic_order": "none"}, "notes_on_the_results": {"notes": ["Part of Zr 4d lies far down, among the s bands, which pull its lower mark down to −9.3 eV, so that isn't given as a value.", "Within 1.5 eV of the Fermi level the density of states, per eV and atom and averaged over about 0.1 eV, is highest (1.24) at −1.00 eV. It stays above half of that from −1.18 to −0.63 eV. Within 1.5 eV of the Fermi level it is lowest (0.058) at −0.05 eV."]}, "run_times": {"this_property": ["Our DFT code, r²SCAN single point with density of states (2 atoms, 1,440 k-points, 9,196-point k-mesh for the density of states): 9 s on 4 vCPUs (AMD EPYC)."]}}